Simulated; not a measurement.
{"material": "amorphous SiO₂/largely crystalline HfO₂ with an oxide layer of 75% Zr and 25% B", "family": "dipole layers between amorphous silica and largely crystalline hafnia", "design": {"dopant": "B", "codopant": "Zr", "share": 75}, "added_cations_1e14_per_cm2": {"B": 1.81, "Zr": 5.44}, "method": "Learned potentials made this structure. NEP89 quenched the two films, and PET-MAD relaxed them, and then, with every mass set to 25 u, melted the middle of the stack at 5000 K, held it at 3200 K for 4.5 ps, cooled it to 1400 K in 9 ps and then to 100 K, and relaxed it. r²SCAN at 500 eV (PAW, Γ point, dipole correction) then relaxed it for up to 12 steps, towards 0.12 eV/Å. Atoms tagged 0 stayed where the potentials put them, and those tagged 2 moved as one body. The undoped stacks' and crystalline oxides' values were calculated beforehand in the DFT code, with the same PAW files. A threshold shift is the vacuum step of a blank, which is the same stack with a layer of HfO₂, less this stack's.", "check_against_measurements": "This method missed its check: for six elements, differences between mean shifts were 0.32 V off, where 0.25 was allowed and predicting no change gives 0.44. That supports a large change's direction, and not its size. The other quantities are unchecked. No measured shift was compared for B. No measured shift was compared for Zr.", "limits": "There is no silicon channel, gate metal or fixed charge, and the layer was put at the interface by hand. The potentials have no explicit long-range electrostatics. PET-MAD's energies favour large dipoles more than r²SCAN's do, so it probably exaggerates differences between layers. The slab's free faces can set its gap. The melt's height is fixed by an assumed volume for each oxide, which the added thickness mostly repeats.", "note": "This is one small glass. Its step scatters from glass to glass by 0.6 to 1.2 V, depending on the layer, so only the mean of many is a prediction. A state's shares are as the DFT code divides it among the atoms, and another division would give other shares.", "zero_of_the_shifts": "The blank only adds HfO₂ to HfO₂, which should shift nothing, yet its vacuum step lies 0.26 ± 0.05 V from that of the stack with no layer, for an unknown cause. So the zero of these shifts is unsure by about that much, and those from the blank were mostly more negative than the measured ones. This layer's mean shift is negative from the blank and positive from the stack with no layer, so the calculation doesn't show which way it moves a threshold.", "threshold_shift_of_all_cells_V": {"mean": -0.106, "standard_error": 0.074, "cells": 128, "mean_from_the_stack_with_no_layer": 0.158}, "r2SCAN": {"vacuum_step_hafnia_less_silica_eV": -1.005, "slab_gap_eV": 4.15, "highest_filled_state_shares": {"O": 0.95, "Si": 0.0, "Hf": 0.05, "B": 0.0, "Zr": 0.0}, "lowest_empty_state_shares": {"O": 0.38, "Si": 0.0, "Hf": 0.38, "B": 0.0, "Zr": 0.24}, "threshold_shift_V": -0.82, "largest_force_left_eV_per_angstrom": 0.11, "dopants": {"B": {"effective_coordination_number": 2.93, "oxygen_bond_angstrom": 1.379, "share_of_its_oxygens_on_Si": 0.2, "share_of_its_oxygens_on_Hf": 0.6}, "Zr": {"effective_coordination_number": 4.68, "oxygen_bond_angstrom": 2.048, "share_of_its_oxygens_on_Si": 0.38, "share_of_its_oxygens_on_Hf": 0.62}}, "Si_O_Si_bridges": 43, "oxygens_on_one_Si": 10, "O_O_bonds": 0}, "structure_from_the_learned_potentials": {"cell_angstrom": [10.5, 10.5, 29.0], "elements": "O Si O O O O O O Si Si O O O Si O O O Si O O Si O O O Si Si O Si Si Si Si O O O O O O Si Si O Si O Si O O O O O Si Si O O O Si O O O Si O O Si O Si O O Si Si O O O O O Hf O O O Hf O O O O O O O O O Hf O Hf O O O O O O O Hf O O O O O Hf O Hf O O O Hf O Hf Hf Hf O O O Hf O Hf Hf O O O Hf Hf O Hf O Hf O O Hf O O O Hf O Hf Hf Hf O Hf O O O O O B O Zr O O O O O O O Zr O Zr Zr B O O Zr Zr O", "tags": "11000011000111110101000110110001100010001001010111000100100101010110100021211122221122221212212211122111121222221212111121122122212211111212211111111111111111111111111", "positions_angstrom": [[1.512, 2.402, 12.794], [0.808, 1.127, 9.402], [7.84, 9.416, 5.795], [8.157, 5.403, 7.584], [1.144, 0.239, 6.041], [3.814, 4.537, 5.782], [6.358, 8.837, 10.649], [6.62, 0.778, 9.861], [5.002, 1.686, 6.317], [2.759, 5.348, 6.745], [5.724, 2.92, 5.571], [3.179, 10.027, 12.347], [4.164, 9.897, 9.842], [2.86, 9.612, 10.821], [5.235, 5.768, 10.15], [6.353, 6.805, 12.303], [7.448, 3.324, 9.092], [9.828, 5.25, 11.503], [1.737, 1.59, 8.164], [0.051, 9.478, 12.737], [8.158, 5.497, 5.956], [0.932, 2.723, 5.843], [3.029, 6.828, 6.163], [9.199, 5.036, 10.024], [9.642, 8.444, 11.89], [9.995, 9.21, 8.847], [9.703, 8.672, 10.314], [1.533, 3.246, 11.415], [6.322, 9.556, 6.361], [4.019, 7.942, 6.779], [8.679, 4.283, 8.634], [3.81, 6.215, 12.416], [9.192, 4.497, 12.754], [1.177, 5.092, 6.643], [6.14, 9.698, 7.979], [0.122, 8.522, 5.798], [9.191, 0.579, 14.446], [4.744, 5.787, 8.641], [5.435, 4.437, 6.026], [9.903, 0.354, 8.897], [5.221, 5.796, 11.781], [5.652, 0.36, 5.7], [0.051, 3.935, 6.421], [6.857, 6.104, 16.307], [9.838, 3.474, 7.816], [5.181, 2.813, 10.212], [8.956, 8.503, 7.834], [1.662, 0.104, 10.314], [10.389, 9.981, 14.314], [6.25, 2.221, 9.209], [4.578, 7.365, 8.215], [5.369, 8.294, 5.947], [9.338, 4.465, 5.467], [6.61, 8.398, 12.187], [8.583, 6.984, 5.556], [2.973, 9.179, 6.688], [0.609, 2.474, 10.315], [1.333, 9.26, 6.645], [5.412, 1.902, 7.862], [3.063, 3.616, 11.11], [9.041, 8.372, 6.213], [2.294, 8.086, 10.929], [1.845, 1.586, 6.544], [8.182, 8.563, 12.515], [5.596, 4.886, 7.588], [4.538, 3.121, 11.629], [5.78, 9.902, 9.561], [3.397, 1.702, 6.134], [10.041, 8.651, 15.18], [3.217, 5.222, 8.327], [0.969, 8.95, 8.202], [6.674, 5.241, 5.327], [6.424, 7.68, 23.247], [7.392, 3.857, 18.323], [10.38, 5.941, 23.62], [4.995, 4.768, 17.716], [6.513, 4.011, 16.46], [1.418, 5.307, 14.367], [2.322, 9.437, 23.667], [5.127, 9.429, 23.616], [2.641, 4.182, 21.843], [10.421, 4.193, 21.657], [3.738, 9.53, 19.977], [9.815, 0.994, 17.393], [2.323, 5.932, 23.661], [7.896, 0.683, 21.856], [6.422, 0.68, 23.243], [7.568, 9.434, 23.673], [2.294, 4.988, 18.554], [10.427, 0.684, 21.66], [4.743, 7.601, 18.22], [10.372, 2.444, 23.611], [2.646, 0.682, 21.852], [2.682, 5.929, 16.69], [5.177, 7.674, 21.658], [7.899, 7.687, 21.862], [2.638, 8.402, 18.64], [4.738, 4.718, 15.28], [7.686, 9.58, 16.321], [5.17, 4.179, 21.65], [2.316, 2.436, 23.662], [10.226, 7.55, 17.438], [4.928, 0.531, 19.447], [9.168, 9.507, 20.039], [1.45, 1.657, 16.697], [10.429, 7.698, 21.667], [0.575, 3.119, 15.674], [7.893, 4.188, 21.85], [3.761, 5.931, 22.134], [7.564, 2.434, 23.662], [9.011, 5.937, 22.146], [1.173, 4.186, 23.24], [1.063, 7.244, 15.72], [5.176, 0.676, 21.655], [1.007, 9.324, 19.316], [5.126, 5.925, 23.612], [5.505, 4.365, 19.598], [6.452, 9.863, 19.521], [10.038, 7.776, 19.43], [6.247, 7.848, 19.586], [5.122, 2.432, 23.609], [1.576, 1.297, 18.634], [7.936, 7.696, 18.472], [1.179, 7.687, 23.25], [1.173, 0.686, 23.245], [4.586, 2.479, 19.888], [3.762, 9.433, 22.139], [7.568, 5.93, 23.671], [9.006, 2.437, 22.137], [3.722, 5.402, 19.925], [10.378, 9.445, 23.631], [3.757, 2.433, 22.132], [0.929, 4.806, 11.483], [4.985, 0.026, 15.102], [8.228, 3.338, 15.58], [4.829, 6.554, 16.444], [2.564, 3.397, 17.306], [6.419, 4.181, 23.238], [10.412, 0.6, 19.455], [9.015, 9.437, 22.151], [2.647, 7.685, 21.855], [9.193, 4.157, 19.342], [9.261, 2.291, 20.015], [9.26, 5.992, 20.078], [4.529, 0.478, 17.448], [6.195, 1.76, 16.302], [4.354, 2.001, 12.734], [5.302, 9.264, 14.58], [5.074, 8.108, 15.254], [1.976, 6.795, 12.439], [10.16, 6.848, 11.981], [5.467, 4.289, 12.278], [5.82, 9.259, 13.301], [1.886, 7.862, 14.02], [1.227, 0.259, 14.878], [3.052, 2.053, 15.324], [1.559, 6.809, 19.152], [2.786, 4.116, 15.413], [6.529, 5.944, 20.072], [9.817, 4.336, 14.708], [8.247, 0.939, 16.123], [5.189, 0.743, 16.305], [9.612, 6.102, 15.502], [2.235, 8.532, 16.759], [8.42, 7.682, 16.519], [2.811, 1.037, 13.559], [0.394, 4.34, 18.504]]}, "structure_after_r2SCAN": {"cell_angstrom": [10.5, 10.5, 29.0], "elements": "O Si O O O O O O Si Si O O O Si O O O Si O O Si O O O Si Si O Si Si Si Si O O O O O O Si Si O Si O Si O O O O O Si Si O O O Si O O O Si O O Si O Si O O Si Si O O O O O Hf O O O Hf O O O O O O O O O Hf O Hf O O O O O O O Hf O O O O O Hf O Hf O O O Hf O Hf Hf Hf O O O Hf O Hf Hf O O O Hf Hf O Hf O Hf O O Hf O O O Hf O Hf Hf Hf O Hf O O O O O B O Zr O O O O O O O Zr O Zr Zr B O O Zr Zr O", "tags": "11000011000111110101000110110001100010001001010111000100100101010110100021211122221122221212212211122111121222221212111121122122212211111212211111111111111111111111111", "positions_angstrom": [[1.567, 2.432, 12.807], [0.815, 1.113, 9.402], [7.84, 9.416, 5.795], [8.157, 5.403, 7.584], [1.144, 0.239, 6.041], [3.814, 4.537, 5.782], [6.371, 8.774, 10.569], [6.61, 0.769, 9.866], [5.002, 1.686, 6.317], [2.759, 5.348, 6.745], [5.724, 2.92, 5.571], [3.155, 9.894, 12.315], [4.164, 9.875, 9.826], [2.846, 9.549, 10.775], [5.241, 5.739, 10.142], [6.375, 6.748, 12.264], [7.448, 3.324, 9.092], [9.814, 5.242, 11.432], [1.737, 1.59, 8.164], [0.02, 9.501, 12.575], [8.158, 5.497, 5.956], [0.932, 2.723, 5.843], [3.029, 6.828, 6.163], [9.215, 5.093, 9.949], [9.605, 8.408, 11.83], [9.995, 9.21, 8.847], [9.651, 8.602, 10.26], [1.538, 3.237, 11.413], [6.322, 9.556, 6.361], [4.019, 7.942, 6.779], [8.679, 4.283, 8.634], [3.807, 6.231, 12.379], [9.074, 4.43, 12.57], [1.177, 5.092, 6.643], [6.14, 9.698, 7.979], [0.122, 8.522, 5.798], [9.062, 0.577, 14.192], [4.744, 5.787, 8.641], [5.435, 4.437, 6.026], [9.903, 0.354, 8.897], [5.209, 5.758, 11.771], [5.652, 0.36, 5.7], [0.051, 3.935, 6.421], [6.527, 6.026, 15.986], [9.838, 3.474, 7.816], [5.178, 2.82, 10.189], [8.956, 8.503, 7.834], [1.675, 0.086, 10.294], [10.26, 9.975, 14.139], [6.252, 2.214, 9.206], [4.578, 7.365, 8.215], [5.369, 8.294, 5.947], [9.338, 4.465, 5.467], [6.6, 8.342, 12.107], [8.583, 6.984, 5.556], [2.973, 9.179, 6.688], [0.616, 2.448, 10.326], [1.333, 9.26, 6.645], [5.412, 1.902, 7.862], [3.06, 3.634, 11.091], [9.041, 8.372, 6.213], [2.258, 8.03, 10.8], [1.845, 1.586, 6.544], [8.155, 8.532, 12.471], [5.596, 4.886, 7.588], [4.52, 3.092, 11.604], [5.776, 9.891, 9.551], [3.397, 1.702, 6.134], [9.853, 8.614, 14.916], [3.217, 5.222, 8.327], [0.969, 8.95, 8.202], [6.674, 5.241, 5.327], [6.088, 7.546, 22.925], [7.005, 3.682, 18.013], [10.044, 5.808, 23.299], [4.704, 4.673, 17.385], [6.18, 3.948, 16.119], [1.167, 5.304, 14.185], [1.986, 9.304, 23.346], [4.791, 9.296, 23.295], [2.304, 4.049, 21.522], [10.085, 4.06, 21.336], [3.388, 9.42, 19.681], [9.561, 0.927, 17.1], [1.986, 5.798, 23.34], [7.56, 0.55, 21.534], [6.086, 0.547, 22.922], [7.232, 9.3, 23.352], [1.856, 4.835, 18.344], [10.091, 0.551, 21.339], [4.45, 7.46, 17.975], [10.036, 2.311, 23.29], [2.31, 0.549, 21.531], [2.345, 5.783, 16.513], [4.841, 7.541, 21.337], [7.563, 7.554, 21.541], [2.303, 8.197, 18.469], [4.39, 4.649, 14.987], [7.436, 9.553, 15.981], [4.834, 4.046, 21.329], [1.98, 2.303, 23.341], [9.909, 7.512, 17.132], [4.62, 0.388, 19.166], [8.827, 9.386, 19.721], [1.188, 1.572, 16.519], [10.093, 7.565, 21.346], [0.388, 3.052, 15.403], [7.557, 4.055, 21.529], [3.424, 5.798, 21.812], [7.227, 2.3, 23.34], [8.675, 5.804, 21.825], [0.836, 4.052, 22.919], [0.795, 7.155, 15.496], [4.84, 0.542, 21.334], [0.671, 9.179, 19.011], [4.789, 5.792, 23.291], [5.151, 4.216, 19.267], [6.109, 9.686, 19.291], [9.683, 7.643, 19.119], [5.962, 7.686, 19.321], [4.785, 2.299, 23.288], [1.294, 1.152, 18.439], [7.609, 7.572, 18.135], [0.842, 7.554, 22.929], [0.837, 0.553, 22.924], [4.249, 2.346, 19.574], [3.426, 9.299, 21.818], [7.232, 5.797, 23.35], [8.67, 2.304, 21.816], [3.376, 5.296, 19.604], [10.042, 9.312, 23.31], [3.421, 2.3, 21.811], [0.903, 4.784, 11.427], [4.615, -0.04, 14.801], [7.974, 3.274, 15.34], [4.49, 6.479, 16.191], [2.238, 3.288, 17.14], [6.082, 4.048, 22.917], [10.083, 0.463, 19.17], [8.679, 9.304, 21.83], [2.311, 7.552, 21.534], [8.773, 4.02, 19.042], [8.91, 2.155, 19.702], [8.906, 5.859, 19.759], [4.373, 0.403, 17.162], [5.924, 1.697, 15.887], [4.337, 1.908, 12.638], [5.071, 9.191, 14.358], [4.801, 8.062, 15.031], [1.941, 6.745, 12.332], [10.124, 6.819, 11.931], [5.446, 4.252, 12.275], [5.759, 9.207, 13.17], [1.756, 7.822, 13.876], [1.089, 0.208, 14.752], [2.911, 1.97, 15.26], [1.129, 6.64, 18.925], [2.463, 4.017, 15.22], [6.21, 5.769, 19.762], [9.561, 4.261, 14.533], [8.009, 0.916, 15.806], [4.93, 0.706, 15.986], [9.319, 6.055, 15.242], [2.005, 8.359, 16.58], [8.113, 7.618, 16.197], [2.834, 0.93, 13.523], [-0.065, 4.195, 18.136]]}, "run_times": ["melt and quench of 2 cells with the learned potential PET-MAD, 64 runs (167 atoms): 2,121 to 6,222 s each on 4 vCPUs (AMD EPYC, Intel Xeon).", "r²SCAN relaxation, 128 runs (167 atoms): 126 to 1,137 s each on 16 vCPUs (AMD EPYC, Intel Xeon).", "HSE06 single point, 4 runs (167 atoms): 639 to 1,405 s each on 16 vCPUs (AMD EPYC, Intel Xeon)."]}